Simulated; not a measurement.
{"formula": "SnSe", "space_group": "P2_1/m", "property": "lattice thermal conductivity", "of": {"temperature_K": 300}, "method": {"name": "the phonons' Boltzmann equation with three-phonon, four-phonon and isotope scattering, and wave-like tunnelling between branches, on forces from r²SCAN+rVV10", "program": "The DFT code, phono3py 4.13 and FourPhonon 1.3, with our own scripts for the force constants", "known_error": "In our test of r²SCAN+rVV10 near 300 K on 14 crystals of layers or chains, and none of molecules, it was typically a factor of 1.4 from the measured value, and mostly too high."}, "notes": ["The conductivity is a mean over directions, for the perfect lattice as it is at 0 K, whether or not that survives to this temperature.", "The force constants were fitted to the forces in 192 randomly displaced supercells, with Born charges found by perturbation theory with r²SCAN.", "Across weak bonds the value is the least sure: in three layered crystals, other random supercells moved it by 11 to 24%, and the ratio of the best direction to the worst by up to 37%.", "The strongest bonds set the cubic forces' share, which says little of a loosely held atom.", "The carriers' medians are weighted by the heat that each mode carries, and that of the free path needn't be the product of the other two. These medians follow whichever modes still carry the heat, so more scattering can raise them.", "The carriers' speed along a direction is only its part that way, and the figures that name no direction are of the mean.", "Branches are counted from the lowest at each wavevector.", "The phonons' mesh has 3,757 wavevectors, and a listed mode's share of the heat is that of all its equivalent wavevectors together. The modes nearest Γ also stand for the longer waves that the mesh misses, so their shares, and those of the lowest frequencies, depend on the mesh.", "Tunnelling between branches is in the conductivity, and is left out of the shares of the heat and of the medians.", "Wavevectors q are in the reciprocal axes of the conventional cell.", "The values leave out spin–orbit coupling."], "caution": "Some of these results are doubtful; see the notes after them.", "structure": {"cell": {"a": 4.412, "b": 4.167, "c": 6.159, "beta": 108.83}, "sites": [["Sn", "2e", 0.208, 0.25, 0.2369], ["Se", "2e", 0.3439, 0.25, 0.7058]], "relaxed_in": "r²SCAN+rVV10", "starting_structure": "a calculated one from the Alexandria database"}, "values": {"conductivity_W_per_m_K": 1.3, "conductivity_by_axis_W_per_m_K": {"a": 1.2, "b": 2.0, "c": 0.84}, "principal_conductivities_W_per_m_K": [0.76, 1.2, 2.0], "isotopically_pure_conductivity_W_per_m_K": 1.3, "conductivity_in_100_nm_grains_W_per_m_K": 1.1, "conductivity_by_axis_within_one_100_nm_grain_W_per_m_K": {"a": 1.1, "b": 1.8, "c": 0.67}, "frequency_below_which_heat_is_carried_in_100_nm_grains_cm-1": {"50%": 48, "90%": 131}, "percent_of_heat_by_the_lowest_three_branches_in_100_nm_grains": 55, "lattice_thermal_diffusivity_mm2_per_s": 0.88, "isochoric_heat_capacity_MJ_per_m3_K": 1.51, "heat_carriers": {"median_free_path_nm": 6.7, "median_speed_km_per_s": 1.6, "median_lifetime_ps": 4.6, "percent_of_heat_capacity_that_carries_half_the_heat": 3.9}, "heat_carriers_along_the_best_direction": {"median_speed_km_per_s": 1.4, "median_lifetime_ps": 4.3, "percent_of_heat_capacity_that_carries_half_the_heat": 2.9}, "heat_carriers_along_the_worst_direction": {"median_speed_km_per_s": 1.1, "median_lifetime_ps": 8.5, "percent_of_heat_capacity_that_carries_half_the_heat": 0.58}, "frequency_below_which_heat_is_carried_cm-1": {"50%": 43, "90%": 127}, "percent_of_heat_by_frequency_cm-1": {"0 to 20": 21, "20 to 40": 26, "40 to 60": 23, "60 to 80": 10, "80 to 100": 4, "100 to 120": 4, "120 to 140": 6, "140 to 160": 4, "over 160": 1}, "percent_of_heat_by_branch": {"1": 21, "2": 18, "3": 20, "4": 12, "5": 10, "6": 2, "7 to 12": 16}, "modes_that_carry_the_most_heat": [{"branch": 3, "at": "q = (0, 1/17, 0)", "equivalent_wavevectors": 2, "frequency_cm-1": 16, "speed_km_per_s": 3.3, "lifetime_ps": 44, "percent_of_heat": 1.6}, {"branch": 3, "at": "q = (0, 0, 1/13)", "equivalent_wavevectors": 2, "frequency_cm-1": 14, "speed_km_per_s": 3.0, "lifetime_ps": 49, "percent_of_heat": 1.3}, {"branch": 1, "at": "q = (0, 0, 1/13)", "equivalent_wavevectors": 2, "frequency_cm-1": 6, "speed_km_per_s": 1.9, "lifetime_ps": 100, "percent_of_heat": 1.0}, {"branch": 3, "at": "q = (0, 1/17, 1/13)", "equivalent_wavevectors": 4, "frequency_cm-1": 19, "speed_km_per_s": 2.9, "lifetime_ps": 22, "percent_of_heat": 1.0}, {"branch": 2, "at": "q = (0, 1/17, 1/13)", "equivalent_wavevectors": 4, "frequency_cm-1": 13, "speed_km_per_s": 2.4, "lifetime_ps": 31, "percent_of_heat": 1.0}, {"branch": 2, "at": "q = (1/17, 1/17, −1/13)", "equivalent_wavevectors": 4, "frequency_cm-1": 13, "speed_km_per_s": 2.1, "lifetime_ps": 39, "percent_of_heat": 0.9}, {"branch": 3, "at": "q = (1/17, 0, −1/13)", "equivalent_wavevectors": 2, "frequency_cm-1": 15, "speed_km_per_s": 2.9, "lifetime_ps": 34, "percent_of_heat": 0.9}, {"branch": 3, "at": "q = (1/17, 1/17, 0)", "equivalent_wavevectors": 4, "frequency_cm-1": 24, "speed_km_per_s": 3.5, "lifetime_ps": 12, "percent_of_heat": 0.8}], "heat_capacity_weighted_anharmonic_linewidth_percent_of_frequency": 4.5, "cubic_forces_at_classical_thermal_displacements_percent_of_harmonic": 24, "four_phonon_percent_of_heat_carrying_phonons_scattering": 15, "tunnelling_percent_of_conductivity": 7}, "measured": ["Measured on SnSe (Pnma): thermal conductivity 0.65 W/(m K) (polycrystal, 300 K, total).", "Measured on SnSe (Pnma): thermal conductivity 0.74 W/(m K) (polycrystal, 95% dense, 300 K, less the electrons' part, laser flash).", "Measured on SnSe (Pnma): thermal conductivity 1.9 W/(m K) (single crystal, along c, 300 K, total).", "Measured on SnSe (orthorhombic distorted rock salt, Pnma): thermal conductivity 0.02 W/(cm K) (300 K)."], "ground_state": {"method": "r²SCAN+rVV10", "program": "dft", "energy_above_hull_meV_per_atom": 16, "magnetic_order": "none"}, "notes_on_the_results": {"notes": ["The direction of the lowest principal value lies 6° from the normal to a and b.", "The conductivity would be 18% higher without four-phonon scattering, and 3% lower in the relaxation-time approximation.", "Our own correction for the longest sound waves, which phono3py's mesh samples poorly, gives 6% of the conductivity.", "The grains' walls are taken to scatter every phonon. The conductivity in grains includes 0.10 W/(m K) of tunnelling, which was calculated again with the walls' scattering added to the modes' widths. The values by axis within one grain include tunnelling.", "Tunnelling isn't calculated again for the mean values without four-phonon scattering and with one isotope of each element, but is held at 0.10 W/(m K).", "By the fitted force constants, the lowest optical mode at Γ is 37 cm⁻¹, with 87% of its kinetic energy on Sn and 13% on Se; and the lowest mode of the waves that double the cell, at q = (0, 0, 1/2), is 30 cm⁻¹, moving the atoms mostly along b, with 65% of its kinetic energy on Sn and 35% on Se. Under 40 cm⁻¹ the fit can be off by tens of cm⁻¹, and can hide a weak instability. A mode can be low because its atoms are heavy, so these shares needn't show which atom is held most loosely.", "At 300 K its phonons are strongly damped. Heat then also shifts their frequencies, which is left out, and can change the value by a third or more.", "A separate calculation of its harmonic spectrum, by frozen waves, found no imaginary mode at its own wavevectors.", "The remaining notes are on the crystal's structure and ground state.", "The crystal lies 16 meV per atom above another structure of this formula, one from the Materials Project in space group Pnma.", "In r²SCAN+rVV10, a gap as narrow as this crystal's is often half the real one, or less."]}, "run_times": {"this_property": ["Drawing of randomly displaced supercells: 2 s on 4 vCPUs (AMD EPYC).", "r²SCAN+rVV10 single point, 68 runs: from 7 s (32 atoms, 2×2×2 k-mesh) to 23 s (32 atoms, 3×3×3 k-mesh) on 16 vCPUs (AMD EPYC), summing to 12 min.", "r²SCAN+rVV10 single point, 128 runs: from 11 s (16 atoms, 12 k-points) to 34 s (24 atoms, 12 k-points) on 4 vCPUs, summing to 43 min.", "r²SCAN DFPT permittivity and Born charges with their ground state (4 atoms, 216 k-points, 480-point k-mesh for the density and further k-points of its own for the field's response): 44 s on 16 vCPUs (AMD EPYC).", "phono3py and FourPhonon, phonon Boltzmann transport with three-phonon scattering and randomly sampled four-phonon processes, after a fit of force constants to given forces (4 atoms, 3,757 three-phonon q-points): 6.5 min on 16 vCPUs (AMD EPYC).", "Together these used 8.1 vCPU-hours."]}}